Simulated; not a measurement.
{"formula": "RbCa2NpO6", "space_group": "R3", "property": "electric field gradients and quadrupole couplings", "method": {"name": "r²SCAN", "program": "dft", "known_error": "In our tests on 74 crystals, 83 quadrupole couplings of various elements lay typically 10% from the measured ones, and within 25% four times in five, though small ones can be far off."}, "notes": ["The gradients are for atoms at rest. Vzz is the tensor's principal value of largest size. A coupling is the size of eQVzz/h, for the isotope's tabulated quadrupole moment Q (Stone, IAEA, INDC(NDS)-0833, 2021). A site's number counts its element's sites in the structure's order. The gradients are calculated with harder PAW data than usual, which can change the gradients at elements other than Np by about a tenth.", "Spin–orbit coupling is left out, which can move the gradients at and beside Np. In our tests it moved some heavy elements' by next to nothing, and Bi's in Bi₂Se₃ by over half.", "The remaining notes are on the crystal's structure and ground state.", "Where empty 5f levels set the gap, that in r²SCAN can be far narrower than a hybrid functional's, and we haven't tested it against measurement.", "With spin–orbit coupling a gap in r²SCAN is usually too narrow, so it needn't be nearer the real one than the gap without."], "values": {"sites": {"Rb": {"Vzz_1e21_V_per_m2": 6.21, "asymmetry": 0.0, "isotope": "87Rb", "quadrupole_coupling_size_MHz": 20.0, "highest_NQR_line_MHz": 10.0}, "Ca1": {"Vzz_1e21_V_per_m2": 2.47, "asymmetry": 0.0, "isotope": "43Ca", "quadrupole_coupling_size_MHz": 2.44, "highest_NQR_line_MHz": 0.522}, "Ca2": {"Vzz_1e21_V_per_m2": -0.66, "asymmetry": 0.0, "isotope": "43Ca", "quadrupole_coupling_size_MHz": 0.649, "highest_NQR_line_MHz": 0.139}, "Np": {"Vzz_1e21_V_per_m2": 7.71, "asymmetry": 0.0, "Vzz_axis": "along c"}, "O1": {"Vzz_1e21_V_per_m2": 2.81, "asymmetry": 0.64, "isotope": "17O", "quadrupole_coupling_size_MHz": 1.74, "highest_NQR_line_MHz": 0.488}, "O2": {"Vzz_1e21_V_per_m2": 3.2, "asymmetry": 0.47, "isotope": "17O", "quadrupole_coupling_size_MHz": 1.98, "highest_NQR_line_MHz": 0.571}}}, "structure": {"cell": {"a": 5.948, "c": 16.008}, "sites": [["Rb", "3a", 0, 0, 0], ["Ca", "3a", 0, 0, 0.2146], ["Ca", "3a", 0, 0, 0.7372], ["Np", "3a", 0, 0, 0.5344], ["O", "9b", 0.0051, 0.3001, 0.4705], ["O", "9b", 0.1139, 0.7332, 0.281]], "relaxed_in": "r²SCAN", "starting_structure": "a calculated one from the Alexandria database"}, "ground_state": {"method": "r²SCAN", "program": "dft", "energy_above_hull_meV_per_atom": 92, "magnetic_order": "none"}, "run_times": {"this_property": ["r²SCAN single point with electric field gradients (10 atoms, 320 k-points, 800 eV cutoff): 72 s on 4 vCPUs (Intel Xeon)."]}}